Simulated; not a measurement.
{"formula": "CoMn2O4", "space_group": "P1", "property": "refractive index and optical absorption", "method": {"name": "r²SCAN+U by independent particles, moved to HSE06's gap, without excitons, local fields, phonons or spin–orbit coupling", "program": "dft", "known_error": "We have no test on magnets, and in our tests on 54 other crystals with direct gaps over 1.2 eV, it missed the refractive index measured below the gap by 3% on average."}, "notes": ["The onsets share the error of HSE06's gap. In our tests on 44 magnetic insulators of 3d metals, HSE06 missed the measured gap, mostly an edge of absorption, by 0.7 eV on average, and was usually too wide.", "The remaining notes are on the crystal's structure and ground state.", "In our tests on oxides, the gap in r²SCAN with a U missed measured ones by 0.5 eV on average, and was about as often too wide as too narrow.", "r²SCAN+U can choose the wrong magnetic order, or give one to a crystal that really has none."], "caution": "Some of these results are doubtful; see the notes after them.", "values": {"refractive_index_at_long_wavelengths": 2.22, "electronic_permittivity": 4.93, "refractive_index_at_589_nm": 2.5, "refractive_index_at_589_nm_by_polarisation": {"at 35° from a": 2.22, "at 16° from c": 2.55, "at 39° from b": 2.69}, "birefringence_at_long_wavelengths": 0.374, "birefringence_at_589_nm": 0.469, "abbe_number": null, "onset_of_direct_absorption_at_1_per_μm_eV": 2.09, "onset_above_band_gap_eV": 0.05, "onset_of_direct_absorption_at_10_per_μm_eV": 3.26, "direct_absorption_at_589_nm_per_μm": 1.9, "efficiency_of_an_ideal_solar_cell_0.5_μm_thick_by_direct_absorption_percent": 18.4}, "structure": {"cell": {"a": 6.17, "b": 6.175, "c": 8.097, "alpha": 90.05, "beta": 89.9, "gamma": 82.02}, "sites": [["Co", "1a", 0, 0, 0], ["Co", "1a", 0.0002, 0.4991, 0.2494], ["Co", "1a", 0.5017, 0.4995, 0.5024], ["Co", "1a", 0.752, 0.4966, 0.8781], ["Mn", "1a", 0.2486, -0.0002, 0.3741], ["Mn", "1a", 0.2498, 0.5031, 0.8789], ["Mn", "1a", 0.5014, -0.0014, 0.7525], ["Mn", "1a", 0.5035, 0.748, 0.127], ["Mn", "1a", 0.503, 0.2511, 0.1263], ["Mn", "1a", 0.7518, -0.0006, 0.3748], ["Mn", "1a", 1.0014, 0.7459, 0.6247], ["Mn", "1a", 0.9976, 0.2495, 0.6264], ["O", "1a", 0.0074, 0.2334, 0.3868], ["O", "1a", 0.2284, 0.0053, 0.6116], ["O", "1a", 0.2341, 0.5062, 0.6394], ["O", "1a", 0.2683, 0.4931, 0.1158], ["O", "1a", 0.2686, 0.9913, 0.1367], ["O", "1a", 0.4937, 0.7672, 0.3652], ["O", "1a", 0.5097, 0.7246, 0.8908], ["O", "1a", 0.5091, 0.232, 0.365], ["O", "1a", 0.4984, 0.2744, 0.8912], ["O", "1a", 0.733, 0.005, 0.1366], ["O", "1a", 0.7352, 0.5037, 0.1139], ["O", "1a", 0.7669, 0.4932, 0.6415], ["O", "1a", 0.7734, 0.9936, 0.6113], ["O", "1a", 1.0041, 0.7307, 0.8645], ["O", "1a", 0.9942, 0.7649, 0.386], ["O", "1a", 0.9943, 0.2676, 0.8653]], "relaxed_in": "r²SCAN+U (U = 2.3 eV on Co and 1.7 eV on Mn)", "starting_structure": "a calculated one from the Alexandria database"}, "ground_state": {"method": "r²SCAN+U", "program": "dft", "energy_above_hull_meV_per_atom": 29, "magnetic_order": "antiferromagnetic"}, "notes_on_the_results": {"notes": ["Every transition is moved up by 1.27 eV, which makes the least direct gap 2.09 eV, as in HSE06. The band gap in HSE06 is 2.04 eV, and without phonons nothing is absorbed between the two.", "The transition across r²SCAN+U's least direct gap is forbidden or nearly so: its Kane energy 2|p|²/m is under 0.01 eV. No transition at that point up to 3.0 eV higher has a mean Kane energy of 1 eV.", "The polarisations' onsets lie close together: their spread, from where one reaches 1 per μm to where all do, is 0.03 eV.", "Up to 9 eV, the mean ε₂, smoothed by 0.1 eV, has peaks of 0.54 at 2.2 eV and 4.9 at 7.4 eV.", "Light of 589 nm lies above the direct gap, so the index there is the real part of a complex one, which we haven't tested and which can change fast with the wavelength. The mean index rises by 0.0258 from 656 to 486 nm, for an Abbe number of 57.8, which doesn't count, since the crystal absorbs at or near those wavelengths.", "Sunlight (AM1.5G) offers 13.8 mA/cm² above the band gap of 2.04 eV, of which a film 500 nm thick on a mirror, with no reflection at its front, absorbs 11.5 by direct transitions. With only the radiative loss of a perfect absorber with that gap, a film's efficiency would be 18.4%. That is as uncertain as the absorption near the edge.", "The shift exceeds the gap that it corrects, so the strength of the absorption near the edge is uncertain. Where that absorption is strong, the index is uncertain too, even at long wavelengths. In a magnet one shift for all transitions is crude, and those within an ion's own shell, which colour many such crystals, are missing.", "The remaining notes are on the crystal's structure and ground state.", "The crystal lies 29 meV per atom above another structure of this formula, one from the Materials Project in space group I4_1/amd."]}, "run_times": {"this_property": ["HSE06 single point with band energies (56 atoms, 12 k-points, bands at 6 k-points, spin-polarised): 6.3 min on 32 vCPUs (Intel Xeon).", "r²SCAN+U single point with independent-particle optics (56 atoms, 72 k-points, 36-point k-mesh for the optics, 547 bands, k·p interpolation between the k-points, spin-polarised): 15 min on 16 vCPUs (Intel Xeon).", "r²SCAN+U single point with independent-particle optics (56 atoms, 72 k-points, 1 k-point for the optics, 188 empty bands, spin-polarised): 49 min on 16 vCPUs (Intel Xeon).", "Together these used 20 vCPU-hours."]}}